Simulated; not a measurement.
{"series": "Ions by the loss of Br from AsClₙBr, in the gas", "what_changes": "the number of Cl ligands, n", "about": "These values are gathered from the members' own records, and the series may have further members that aren't given here. A pair of members is compared in the methods that have both. The methods disagree on it if two put it in opposite orders, each by more than any stated margin, and it's otherwise too close to tell if one is within that margin. Signs are counted likewise. A percentage is null where the mean size is within the margin. Agreement between methods doesn't show that they're right.", "quantities": [{"quantity": "the threshold at 0 K of dissociative attachment, with the electron on what is lost, in eV", "methods_and_checks": ["A threshold is the least energy that an electron has to bring for the parts at rest, with no barrier or resonance calculated, and a negative one means that the step gives out energy. Single points in PySCF, in a triple-zeta basis with diffuse functions (quadruple zeta for CCSD(T)), on ωB97X-D3(BJ) structures, with a shared spin–orbit shift and, unless the value is vertical, zero-point energy. A member may never have been made. Each ion has the lowest form that any start reached. Other isomers weren't searched for, and may lie lower. Thresholds of attachment aren't checked against measurements."], "members": [{"member": "e⁻ + AsBr → As + Br⁻", "ωB97M-V": -0.66, "PBE0-D3(BJ)": -0.52, "r²SCAN-D4": -0.51, "B2GP-PLYP-D3(BJ)": -0.64, "CCSD(T)": -0.81}, {"member": "e⁻ + AsClBr → AsCl + Br⁻", "ωB97M-V": -0.69, "PBE0-D3(BJ)": -0.57, "r²SCAN-D4": -0.59, "B2GP-PLYP-D3(BJ)": -0.65, "CCSD(T)": -0.75}, {"member": "e⁻ + AsCl2Br → AsCl2 + Br⁻", "ωB97M-V": -0.75, "PBE0-D3(BJ)": -0.65, "r²SCAN-D4": -0.69, "B2GP-PLYP-D3(BJ)": -0.67, "CCSD(T)": -0.73}], "agreement": {"margin": 0.05, "all methods": {"on_each_member's_sign": {"agree": 3, "disagree": 0}, "on_each_pair's_order": {"agree": 0, "disagree": 2, "too_close_to_tell": 1}}, "PBE0-D3(BJ) against ωB97M-V": {"on_each_member's_sign": {"agree": 3, "disagree": 0}, "on_each_pair's_order": {"agree": 2, "disagree": 0, "too_close_to_tell": 1}, "mean_difference": 0.12, "mean_absolute_difference_as_percent_of_the_mean_size": 17.1, "mean_absolute_difference_in_changes_between_members_as_percent_of_their_mean_size": 44.4}, "r²SCAN-D4 against ωB97M-V": {"on_each_member's_sign": {"agree": 3, "disagree": 0}, "on_each_pair's_order": {"agree": 2, "disagree": 0, "too_close_to_tell": 1}, "mean_difference": 0.103, "mean_absolute_difference_as_percent_of_the_mean_size": 14.8, "mean_absolute_difference_in_changes_between_members_as_percent_of_their_mean_size": 100.0}, "B2GP-PLYP-D3(BJ) against ωB97M-V": {"on_each_member's_sign": {"agree": 3, "disagree": 0}, "on_each_pair's_order": {"agree": 0, "disagree": 0, "too_close_to_tell": 3}, "mean_difference": 0.0467, "mean_absolute_difference_as_percent_of_the_mean_size": 6.7, "mean_absolute_difference_in_changes_between_members_as_percent_of_their_mean_size": 66.7}, "CCSD(T) against ωB97M-V": {"on_each_member's_sign": {"agree": 3, "disagree": 0}, "on_each_pair's_order": {"agree": 0, "disagree": 1, "too_close_to_tell": 2}, "mean_difference": -0.0633, "mean_absolute_difference_as_percent_of_the_mean_size": 11.0, "mean_absolute_difference_in_changes_between_members_as_percent_of_their_mean_size": 188.9}}}, {"quantity": "the threshold at 0 K of dissociative ionisation, in eV", "methods_and_checks": ["A threshold is the least energy that an electron has to bring for the parts at rest, with no barrier or resonance calculated, and a negative one means that the step gives out energy. Single points in PySCF, in a triple-zeta basis with diffuse functions (quadruple zeta for CCSD(T)), on ωB97X-D3(BJ) structures, with a shared spin–orbit shift and, unless the value is vertical, zero-point energy. A member may never have been made. Each ion has the lowest form that any start reached. Other isomers weren't searched for, and may lie lower. The check that follows covers only the members that are marked as within it. On 16 measured thresholds of dissociative ionisation (of halomethanes, three hydrides and three carbonyls), ωB97M-V is off by a mean of 0.25 eV (2.1%), which passes the limit of 3% that was set beforehand, as do its trends."], "members": [{"member": "e⁻ + AsBr → As⁺ + Br + 2 e⁻", "note": "One determinant may give only part of the spin–orbit lowering of the free As⁺, so thresholds that produce it may be too high.", "ωB97M-V": 12.18, "PBE0-D3(BJ)": 12.56, "r²SCAN-D4": 12.78, "B2GP-PLYP-D3(BJ)": 12.27, "CCSD(T)": 12.25}, {"member": "e⁻ + AsClBr → AsCl⁺ + Br + 2 e⁻", "ωB97M-V": 11.41, "PBE0-D3(BJ)": 11.69, "r²SCAN-D4": 11.78, "B2GP-PLYP-D3(BJ)": 11.5, "CCSD(T)": 11.46}, {"member": "e⁻ + AsCl2Br → AsCl2⁺ + Br + 2 e⁻", "ωB97M-V": 11.09, "PBE0-D3(BJ)": 11.28, "r²SCAN-D4": 11.3, "B2GP-PLYP-D3(BJ)": 11.16, "CCSD(T)": 11.14}], "agreement": {"margin": 0.05, "all methods": {"on_each_member's_sign": {"agree": 3, "disagree": 0}, "on_each_pair's_order": {"agree": 3, "disagree": 0}}, "PBE0-D3(BJ) against ωB97M-V": {"on_each_member's_sign": {"agree": 3, "disagree": 0}, "on_each_pair's_order": {"agree": 3, "disagree": 0}, "mean_difference": 0.283, "mean_absolute_difference_as_percent_of_the_mean_size": 2.5, "mean_absolute_difference_in_changes_between_members_as_percent_of_their_mean_size": 17.4}, "r²SCAN-D4 against ωB97M-V": {"on_each_member's_sign": {"agree": 3, "disagree": 0}, "on_each_pair's_order": {"agree": 3, "disagree": 0}, "mean_difference": 0.393, "mean_absolute_difference_as_percent_of_the_mean_size": 3.4, "mean_absolute_difference_in_changes_between_members_as_percent_of_their_mean_size": 35.8}, "B2GP-PLYP-D3(BJ) against ωB97M-V": {"on_each_member's_sign": {"agree": 3, "disagree": 0}, "on_each_pair's_order": {"agree": 3, "disagree": 0}, "mean_difference": 0.0833, "mean_absolute_difference_as_percent_of_the_mean_size": 0.7, "mean_absolute_difference_in_changes_between_members_as_percent_of_their_mean_size": 1.8}, "CCSD(T) against ωB97M-V": {"on_each_member's_sign": {"agree": 3, "disagree": 0}, "on_each_pair's_order": {"agree": 3, "disagree": 0}, "mean_difference": 0.0567, "mean_absolute_difference_as_percent_of_the_mean_size": 0.5, "mean_absolute_difference_in_changes_between_members_as_percent_of_their_mean_size": 1.8}}}, {"quantity": "the threshold at 0 K of dissociative attachment, with the electron on what remains, in eV", "methods_and_checks": ["A threshold is the least energy that an electron has to bring for the parts at rest, with no barrier or resonance calculated, and a negative one means that the step gives out energy. Single points in PySCF, in a triple-zeta basis with diffuse functions (quadruple zeta for CCSD(T)), on ωB97X-D3(BJ) structures, with a shared spin–orbit shift and, unless the value is vertical, zero-point energy. A member may never have been made. Each ion has the lowest form that any start reached. Other isomers weren't searched for, and may lie lower. Thresholds of attachment aren't checked against measurements."], "members": [{"member": "e⁻ + AsBr → As⁻ + Br", "ωB97M-V": 1.77, "PBE0-D3(BJ)": 1.95, "r²SCAN-D4": 1.96, "B2GP-PLYP-D3(BJ)": 1.88, "CCSD(T)": 1.74}, {"member": "e⁻ + AsClBr → AsCl⁻ + Br", "ωB97M-V": 1.23, "PBE0-D3(BJ)": 1.45, "r²SCAN-D4": 1.5, "B2GP-PLYP-D3(BJ)": 1.35, "CCSD(T)": 1.22}, {"member": "e⁻ + AsCl2Br → AsCl2⁻ + Br", "note": "The methods disagree on the spin of AsCl2⁻: the triplet is lower in r²SCAN-D4, by up to 0.04 eV. The relaxed AsCl2⁻ is taken as the singlet in every method.", "ωB97M-V": 0.72, "PBE0-D3(BJ)": 0.95, "r²SCAN-D4": 1.03, "B2GP-PLYP-D3(BJ)": 0.86, "CCSD(T)": 0.74}], "agreement": {"margin": 0.05, "all methods": {"on_each_member's_sign": {"agree": 3, "disagree": 0}, "on_each_pair's_order": {"agree": 3, "disagree": 0}}, "PBE0-D3(BJ) against ωB97M-V": {"on_each_member's_sign": {"agree": 3, "disagree": 0}, "on_each_pair's_order": {"agree": 3, "disagree": 0}, "mean_difference": 0.21, "mean_absolute_difference_as_percent_of_the_mean_size": 16.9, "mean_absolute_difference_in_changes_between_members_as_percent_of_their_mean_size": 4.8}, "r²SCAN-D4 against ωB97M-V": {"on_each_member's_sign": {"agree": 3, "disagree": 0}, "on_each_pair's_order": {"agree": 3, "disagree": 0}, "mean_difference": 0.257, "mean_absolute_difference_as_percent_of_the_mean_size": 20.7, "mean_absolute_difference_in_changes_between_members_as_percent_of_their_mean_size": 11.4}, "B2GP-PLYP-D3(BJ) against ωB97M-V": {"on_each_member's_sign": {"agree": 3, "disagree": 0}, "on_each_pair's_order": {"agree": 3, "disagree": 0}, "mean_difference": 0.123, "mean_absolute_difference_as_percent_of_the_mean_size": 9.9, "mean_absolute_difference_in_changes_between_members_as_percent_of_their_mean_size": 2.9}, "CCSD(T) against ωB97M-V": {"on_each_member's_sign": {"agree": 3, "disagree": 0}, "on_each_pair's_order": {"agree": 3, "disagree": 0}, "mean_difference": -0.00667, "mean_absolute_difference_as_percent_of_the_mean_size": 1.6, "mean_absolute_difference_in_changes_between_members_as_percent_of_their_mean_size": 4.8}}}]}